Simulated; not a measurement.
{"material": "amorphous Sm₀.₉Al₀.₁O₁.₅ on GaN", "family": "amorphous insulators on GaN and silicon carbide", "design": {"channel": "GaN", "host": "Sm", "guest": "Al", "share": 0.1, "nitrogen": 0}, "what": "one periodic stack of amorphous Sm₀.₉Al₀.₁O₁.₅ and GaN(0001), with two interfaces", "formula": "Al4Ga120Sm36H18N120O69", "method": "Quenched from the melt with the learned potential PET-MAD, and partly relaxed in r²SCAN (our DFT code) with the channel's inner planes held. The barriers use this stack's line-up, HSE06 edges for the channel, and dielectric-dependent PBE0 edges for the vibrating glass. The channel is two mirrored halves, whose backs are capped with hydrogen and face each other across a gap.", "check_against_measurements": {"summary": "Barriers for holes were compared with 18 photoemission values from three groups, mostly of simple oxides on GaN. A change of insulator within one group's values was 0.63 eV off, against 1.03 eV for predicting no change, but among the metal oxides alone it was hardly better than predicting no change. Barriers for electrons failed the same check (1.6 eV off, no better than no change), and oxynitrides, the interface's own dipole and the other properties are unchecked.", "properties": {"barrier for holes": {"bar": "missed, with an error in a change of 0.63 eV, where 0.5 was allowed and predicting no change gives 1.03", "least_change_taken_as_resolved": "0.65 eV"}}, "failed": {"barrier for electrons": "an error in a change of 1.63 eV, against a bar of 0.50 and 1.60 for predicting no change"}}, "known_limit": "Against 12 measured cases on GaN and SiC, ten of this method's conduction edges were within about 0.8 eV, as often high as low. MgO's was about 3 eV too low, and that of an oxide of Al and Ti 1.5 eV too high. So a change in the barrier for electrons between insulators was no better than predicting none. Where our DFT code holds a lanthanide's 4f shell in the core, it uses pslibrary's PAW files with an added f projector. That projector was set by agreement with VASP, so a repeat in VASP isn't wholly independent.", "caveats": ["The learned potential treated Sm as Y. DFT has Sm with its 4f shell in the core, so the edges leave out any 4f levels.", "By our own rule, a cell is partly crystallised if its cations' strongest Bragg peak is over half a perfect crystal's. Glassy ones have 0.15 to 0.4 of it, and some lie between.", "The hybrid's gaps of these glasses can miss those of real films by about 2 eV either way. Silica's is 9.9 eV against a measured 8.9 (Afanas'ev and Stesmans, 2000), and MgO's barriers on GaN are 2.3 eV for holes and 0.1 for electrons, against a measured 1.2 and 2.8 (Supardan and colleagues, 2019)."], "quench_ps": 13.8, "partly_crystallised": false, "strongest_bragg_peak_of_the_cations": 0.26, "barriers_ev": {"electrons": 1.873, "holes": 0.309}, "r2scan_gap_at_one_k_point_ev": 2.128, "largest_force_left_ev_angstrom": 0.191, "structure_from_learned_potential": {"lattice_angstrom": [[9.567, 5.524, 0.0], [-9.567, 5.524, 0.0], [0.0, 0.0, 45.58]], "sites_fractional": [["Ga", 0.9988, 0.4933, 0.6175], ["Ga", 0.1713, 0.8305, 0.6174], ["Ga", 0.9872, 0.0044, 0.6161], ["Ga", 0.1781, 0.3315, 0.614], ["Ga", 0.3319, 0.6669, 0.6064], ["Ga", 0.3248, 0.1528, 0.6164], ["Ga", 0.5016, 0.4976, 0.6178], ["Ga", 0.6521, 0.8198, 0.6146], ["Ga", 0.5042, 0.0031, 0.6147], ["Ga", 0.6653, 0.3368, 0.6177], ["Ga", 0.8421, 0.6743, 0.6176], ["Ga", 0.8251, 0.1669, 0.6147], ["N", 0.1617, 0.6619, 0.6013], ["N", 0.3337, 0.9937, 0.6011], ["N", 0.1625, 0.1591, 0.6008], ["N", 0.3396, 0.5029, 0.601], ["N", 0.4965, 0.8341, 0.5991], ["N", 0.4925, 0.3272, 0.6032], ["N", 0.6686, 0.6617, 0.6021], ["N", 0.8181, 0.994, 0.6014], ["N", 0.6647, 0.1735, 0.6005], ["N", 0.8364, 0.5028, 0.6031], ["N", 0.0062, 0.8415, 0.6033], ["N", 0.0038, 0.3286, 0.6023], ["Ga", 0.1635, 0.6663, 0.5578], ["Ga", 0.3332, 0.9992, 0.5587], ["Ga", 0.1662, 0.1646, 0.5584], ["Ga", 0.3347, 0.4985, 0.5574], ["Ga", 0.5018, 0.8357, 0.5568], ["Ga", 0.4992, 0.332, 0.5597], ["Ga", 0.6673, 0.6655, 0.5591], ["Ga", 0.8318, 0.9995, 0.5586], ["Ga", 0.6665, 0.1684, 0.5583], ["Ga", 0.8333, 0.5002, 0.5597], ["Ga", 0.0009, 0.8347, 0.5596], ["Ga", 0.0004, 0.3328, 0.559], ["N", 0.0, 0.5, 0.5445], ["N", 0.1667, 0.8333, 0.5445], ["N", 0.0, 0.0, 0.5445], ["N", 0.1667, 0.3333, 0.5445], ["N", 0.3333, 0.6667, 0.5445], ["N", 0.3333, 0.1667, 0.5445], ["N", 0.5, 0.5, 0.5445], ["N", 0.6667, 0.8333, 0.5445], ["N", 0.5, 0.0, 0.5445], ["N", 0.6667, 0.3333, 0.5445], ["N", 0.8333, 0.6667, 0.5445], ["N", 0.8333, 0.1667, 0.5445], ["Ga", 0.0, 0.5, 0.5016], ["Ga", 0.1667, 0.8333, 0.5016], ["Ga", 0.0, 0.0, 0.5016], ["Ga", 0.1667, 0.3333, 0.5016], ["Ga", 0.3333, 0.6667, 0.5016], ["Ga", 0.3333, 0.1667, 0.5016], ["Ga", 0.5, 0.5, 0.5016], ["Ga", 0.6667, 0.8333, 0.5016], ["Ga", 0.5, 0.0, 0.5016], ["Ga", 0.6667, 0.3333, 0.5016], ["Ga", 0.8333, 0.6667, 0.5016], ["Ga", 0.8333, 0.1667, 0.5016], ["N", 0.1667, 0.6667, 0.4876], ["N", 0.3333, 1.0, 0.4876], ["N", 0.1667, 0.1667, 0.4876], ["N", 0.3333, 0.5, 0.4876], ["N", 0.5, 0.8333, 0.4876], ["N", 0.5, 0.3333, 0.4876], ["N", 0.6667, 0.6667, 0.4876], ["N", 0.8333, 1.0, 0.4876], ["N", 0.6667, 0.1667, 0.4876], ["N", 0.8333, 0.5, 0.4876], ["N", 0.0, 0.8333, 0.4876], ["N", 1.0, 0.3333, 0.4876], ["Ga", 0.1667, 0.6667, 0.4446], ["Ga", 0.3333, 1.0, 0.4446], ["Ga", 0.1667, 0.1667, 0.4446], ["Ga", 0.3333, 0.5, 0.4446], ["Ga", 0.5, 0.8333, 0.4446], ["Ga", 0.5, 0.3333, 0.4446], ["Ga", 0.6667, 0.6667, 0.4446], ["Ga", 0.8333, 1.0, 0.4446], ["Ga", 0.6667, 0.1667, 0.4446], ["Ga", 0.8333, 0.5, 0.4446], ["Ga", 0.0, 0.8333, 0.4446], ["Ga", 1.0, 0.3333, 0.4446], ["N", 0.0, 0.5, 0.4306], ["N", 0.1667, 0.8333, 0.4306], ["N", 0.0, 0.0, 0.4306], ["N", 0.1667, 0.3333, 0.4306], ["N", 0.3333, 0.6667, 0.4306], ["N", 0.3333, 0.1667, 0.4306], ["N", 0.5, 0.5, 0.4306], ["N", 0.6667, 0.8333, 0.4306], ["N", 0.5, 0.0, 0.4306], ["N", 0.6667, 0.3333, 0.4306], ["N", 0.8333, 0.6667, 0.4306], ["N", 0.8333, 0.1667, 0.4306], ["Ga", 0.0, 0.5, 0.3876], ["Ga", 0.1667, 0.8333, 0.3876], ["Ga", 0.0, 0.0, 0.3876], ["Ga", 0.1667, 0.3333, 0.3876], ["Ga", 0.3333, 0.6667, 0.3876], ["Ga", 0.3333, 0.1667, 0.3876], ["Ga", 0.5, 0.5, 0.3876], ["Ga", 0.6667, 0.8333, 0.3876], ["Ga", 0.5, 0.0, 0.3876], ["Ga", 0.6667, 0.3333, 0.3876], ["Ga", 0.8333, 0.6667, 0.3876], ["Ga", 0.8333, 0.1667, 0.3876], ["N", 0.1667, 0.6667, 0.3736], ["N", 0.3333, 1.0, 0.3736], ["N", 0.1667, 0.1667, 0.3736], ["N", 0.3333, 0.5, 0.3736], ["N", 0.5, 0.8333, 0.3736], ["N", 0.5, 0.3333, 0.3736], ["N", 0.6667, 0.6667, 0.3736], ["N", 0.8333, 1.0, 0.3736], ["N", 0.6667, 0.1667, 0.3736], ["N", 0.8333, 0.5, 0.3736], ["N", 0.0, 0.8333, 0.3736], ["N", 1.0, 0.3333, 0.3736], ["H", 0.3333, 1.0, 0.3512], ["H", 0.1667, 0.1667, 0.3512], ["H", 0.3333, 0.5, 0.3512], ["H", 0.5, 0.8333, 0.3512], ["H", 0.6667, 0.6667, 0.3512], ["H", 0.6667, 0.1667, 0.3512], ["H", 0.8333, 0.5, 0.3512], ["H", 0.0, 0.8333, 0.3512], ["H", 1.0, 0.3333, 0.3512], ["Ga", 0.0063, 0.5034, 0.999], ["Ga", 0.17, 0.8343, 0.0021], ["Ga", 0.0064, 0.003, 0.9966], ["Ga", 0.1614, 0.3302, 0.0002], ["Ga", 0.3357, 0.6663, 0.0005], ["Ga", 0.3352, 0.1718, 0.9998], ["Ga", 0.5013, 0.5016, 0.9996], ["Ga", 0.6689, 0.8378, 0.9994], ["Ga", 0.5004, 0.9999, 0.0081], ["Ga", 0.6666, 0.3351, 0.9972], ["Ga", 0.836, 0.6696, 0.0082], ["Ga", 0.8359, 0.1669, 0.9953], ["N", 0.1696, 0.6672, 0.0152], ["N", 0.3352, 0.0041, 0.0151], ["N", 0.1664, 0.1655, 0.0144], ["N", 0.3331, 0.4989, 0.014], ["N", 0.5011, 0.8331, 0.0153], ["N", 0.5045, 0.3366, 0.0139], ["N", 0.6682, 0.67, 0.0144], ["N", 0.8384, 0.0037, 0.0123], ["N", 0.6695, 0.1687, 0.0125], ["N", 0.8361, 0.5008, 0.0132], ["N", 0.0035, 0.8364, 0.0146], ["N", 0.9943, 0.3329, 0.0136], ["Ga", 0.1669, 0.6659, 0.0573], ["Ga", 0.3324, 0.0013, 0.0582], ["Ga", 0.1662, 0.1663, 0.0566], ["Ga", 0.3327, 0.499, 0.0567], ["Ga", 0.4999, 0.8314, 0.0581], ["Ga", 0.5006, 0.3337, 0.0565], ["Ga", 0.6648, 0.6668, 0.0578], ["Ga", 0.8352, 0.0017, 0.0555], ["Ga", 0.6702, 0.1693, 0.0568], ["Ga", 0.834, 0.4981, 0.0572], ["Ga", 0.002, 0.8364, 0.0579], ["Ga", 0.9991, 0.3327, 0.0563], ["N", 0.0, 0.5, 0.071], ["N", 0.1667, 0.8333, 0.071], ["N", 0.0, 0.0, 0.071], ["N", 0.1667, 0.3333, 0.071], ["N", 0.3333, 0.6667, 0.071], ["N", 0.3333, 0.1667, 0.071], ["N", 0.5, 0.5, 0.071], ["N", 0.6667, 0.8333, 0.071], ["N", 0.5, 0.0, 0.071], ["N", 0.6667, 0.3333, 0.071], ["N", 0.8333, 0.6667, 0.071], ["N", 0.8333, 0.1667, 0.071], ["Ga", 0.0, 0.5, 0.114], ["Ga", 0.1667, 0.8333, 0.114], ["Ga", 0.0, 0.0, 0.114], ["Ga", 0.1667, 0.3333, 0.114], ["Ga", 0.3333, 0.6667, 0.114], ["Ga", 0.3333, 0.1667, 0.114], ["Ga", 0.5, 0.5, 0.114], ["Ga", 0.6667, 0.8333, 0.114], ["Ga", 0.5, 0.0, 0.114], ["Ga", 0.6667, 0.3333, 0.114], ["Ga", 0.8333, 0.6667, 0.114], ["Ga", 0.8333, 0.1667, 0.114], ["N", 0.1667, 0.6667, 0.128], ["N", 0.3333, 1.0, 0.128], ["N", 0.1667, 0.1667, 0.128], ["N", 0.3333, 0.5, 0.128], ["N", 0.5, 0.8333, 0.128], ["N", 0.5, 0.3333, 0.128], ["N", 0.6667, 0.6667, 0.128], ["N", 0.8333, 1.0, 0.128], ["N", 0.6667, 0.1667, 0.128], ["N", 0.8333, 0.5, 0.128], ["N", 0.0, 0.8333, 0.128], ["N", 1.0, 0.3333, 0.128], ["Ga", 0.1667, 0.6667, 0.1709], ["Ga", 0.3333, 1.0, 0.1709], ["Ga", 0.1667, 0.1667, 0.1709], ["Ga", 0.3333, 0.5, 0.1709], ["Ga", 0.5, 0.8333, 0.1709], ["Ga", 0.5, 0.3333, 0.1709], ["Ga", 0.6667, 0.6667, 0.1709], ["Ga", 0.8333, 1.0, 0.1709], ["Ga", 0.6667, 0.1667, 0.1709], ["Ga", 0.8333, 0.5, 0.1709], ["Ga", 0.0, 0.8333, 0.1709], ["Ga", 1.0, 0.3333, 0.1709], ["N", 0.0, 0.5, 0.185], ["N", 0.1667, 0.8333, 0.185], ["N", 0.0, 0.0, 0.185], ["N", 0.1667, 0.3333, 0.185], ["N", 0.3333, 0.6667, 0.185], ["N", 0.3333, 0.1667, 0.185], ["N", 0.5, 0.5, 0.185], ["N", 0.6667, 0.8333, 0.185], ["N", 0.5, 0.0, 0.185], ["N", 0.6667, 0.3333, 0.185], ["N", 0.8333, 0.6667, 0.185], ["N", 0.8333, 0.1667, 0.185], ["Ga", 0.0, 0.5, 0.2279], ["Ga", 0.1667, 0.8333, 0.2279], ["Ga", 0.0, 0.0, 0.2279], ["Ga", 0.1667, 0.3333, 0.2279], ["Ga", 0.3333, 0.6667, 0.2279], ["Ga", 0.3333, 0.1667, 0.2279], ["Ga", 0.5, 0.5, 0.2279], ["Ga", 0.6667, 0.8333, 0.2279], ["Ga", 0.5, 0.0, 0.2279], ["Ga", 0.6667, 0.3333, 0.2279], ["Ga", 0.8333, 0.6667, 0.2279], ["Ga", 0.8333, 0.1667, 0.2279], ["N", 0.1667, 0.6667, 0.242], ["N", 0.3333, 1.0, 0.242], ["N", 0.1667, 0.1667, 0.242], ["N", 0.3333, 0.5, 0.242], ["N", 0.5, 0.8333, 0.242], ["N", 0.5, 0.3333, 0.242], ["N", 0.6667, 0.6667, 0.242], ["N", 0.8333, 1.0, 0.242], ["N", 0.6667, 0.1667, 0.242], ["N", 0.8333, 0.5, 0.242], ["N", 0.0, 0.8333, 0.242], ["N", 1.0, 0.3333, 0.242], ["H", 0.3333, 1.0, 0.2643], ["H", 0.1667, 0.1667, 0.2643], ["H", 0.3333, 0.5, 0.2643], ["H", 0.5, 0.8333, 0.2643], ["H", 0.6667, 0.6667, 0.2643], ["H", 0.6667, 0.1667, 0.2643], ["H", 0.8333, 0.5, 0.2643], ["H", 0.0, 0.8333, 0.2643], ["H", 1.0, 0.3333, 0.2643], ["O", 0.5243, 0.9598, 0.8398], ["Sm", 0.4178, 0.8853, 0.8823], ["Sm", 0.0156, 0.1694, 0.8081], ["Sm", 0.5012, 0.6802, 0.9291], ["Sm", 0.3752, 0.0078, 0.808], ["Al", 0.3162, 0.4599, 0.7904], ["O", 0.6503, 0.8394, 0.9604], ["Sm", 0.0711, 0.9741, 0.7487], ["O", 0.1895, 0.8321, 0.9628], ["O", 0.6066, 0.3188, 0.8312], ["O", 0.3249, 0.5664, 0.8213], ["Sm", 0.4512, 0.6306, 0.688], ["Sm", 0.6552, 0.1778, 0.923], ["O", 0.4338, 0.063, 0.9083], ["O", 0.0757, 0.617, 0.857], ["O", 0.3802, 0.5731, 0.7594], ["O", 0.3131, 0.0549, 0.8486], ["O", 0.6514, 0.4279, 0.7752], ["O", 0.1827, 0.8132, 0.6581], ["O", 0.8273, 0.1648, 0.9545], ["Sm", 0.3929, 0.9709, 0.6867], ["O", 0.1347, 0.3116, 0.9612], ["O", 0.8623, 0.7425, 0.7646], ["O", 0.6683, 0.3631, 0.6579], ["O", 0.535, 0.0065, 0.654], ["O", 0.504, 0.4969, 0.6586], ["O", 0.0219, 0.4787, 0.6567], ["O", 0.9221, 0.0385, 0.8879], ["O", 0.2078, 0.4375, 0.9091], ["O", 0.6484, 0.3481, 0.8957], ["Sm", 0.0725, 0.9284, 0.6755], ["O", 0.6041, 0.0212, 0.7103], ["O", 0.0814, 0.8237, 0.7149], ["Al", 0.1925, 0.6884, 0.947], ["O", 0.0822, 0.8701, 0.8919], ["O", 0.8122, 0.18, 0.6549], ["Al", 0.0637, 0.7038, 0.8894], ["O", 0.3928, 0.3541, 0.7895], ["O", 0.1514, 0.2555, 0.846], ["O", 0.304, 0.789, 0.7974], ["O", 0.6822, 0.3462, 0.9576], ["O", 0.6256, 0.9695, 0.9041], ["O", 0.5544, 0.116, 0.7754], ["Sm", 0.7057, 0.552, 0.6834], ["Sm", 0.6133, 0.6477, 0.7536], ["Sm", 0.3351, 0.737, 0.7518], ["O", 0.5093, 0.514, 0.9597], ["O", 0.8278, 0.3023, 0.7551], ["Sm", 0.8813, 0.549, 0.757], ["O", 0.102, 0.5898, 0.7536], ["O", 0.1525, 0.4514, 0.7047], ["O", 0.2567, 0.1805, 0.9], ["O", 0.0176, 0.9738, 0.8181], ["O", 0.0423, 0.5309, 0.9589], ["O", 0.3338, 0.7515, 0.7032], ["Sm", 0.4636, 0.2467, 0.7536], ["O", 0.1636, 0.1177, 0.7091], ["O", 0.132, 0.38, 0.7876], ["Sm", 0.0071, 0.355, 0.9283], ["O", 0.9072, 0.504, 0.8052], ["Sm", 0.105, 0.0449, 0.8639], ["Sm", 0.8336, 0.9514, 0.93], ["O", 0.5857, 0.7797, 0.6529], ["Sm", 0.0931, 0.6266, 0.6937], ["Sm", 0.1278, 0.584, 0.8115], ["Sm", 0.6352, 0.654, 0.869], ["Sm", 0.7239, 0.9666, 0.6781], ["Sm", 0.0364, 0.3404, 0.7436], ["O", 0.7187, 0.8485, 0.8401], ["O", 0.3306, 0.1728, 0.9604], ["Sm", 0.2968, 0.4561, 0.8656], ["O", 0.8008, 0.6271, 0.8508], ["O", 0.8416, 0.4914, 0.7088], ["Sm", 0.4521, 0.2509, 0.872], ["O", 0.453, 0.6961, 0.879], ["O", 0.3388, 0.6813, 0.9602], ["Sm", 0.3116, 0.3362, 0.9345], ["O", 0.4879, 0.1928, 0.7072], ["O", 0.2962, 0.0975, 0.6562], ["O", 0.8711, 0.713, 0.6577], ["O", 0.7179, 0.727, 0.9142], ["Sm", 0.8318, 0.4523, 0.8635], ["O", 0.9072, 0.5717, 0.9054], ["O", 0.9512, 0.0971, 0.7616], ["Sm", 0.6941, 0.5126, 0.927], ["Sm", 0.8431, 0.7655, 0.8139], ["Sm", 0.7643, 0.0562, 0.8638], ["Sm", 0.7341, 0.2835, 0.7995], ["Sm", 0.7194, 0.2561, 0.6927], ["O", 0.2715, 0.0538, 0.7695], ["Sm", 0.2212, 0.9955, 0.9291], ["O", 0.4876, 0.4791, 0.9041], ["O", 0.5103, 0.4678, 0.7171], ["O", 0.6515, 0.7594, 0.7094], ["Sm", 0.0306, 0.283, 0.6731], ["O", 0.2177, 0.74, 0.9103], ["O", 0.2243, 0.3268, 0.6529], ["Al", 0.5533, 0.4374, 0.8116], ["O", 0.5843, 0.8431, 0.7693], ["O", 0.8803, 0.1789, 0.7093], ["O", 0.6099, 0.6239, 0.8034], ["O", 0.4779, 0.4449, 0.8473], ["Sm", 0.5203, 0.7818, 0.8155], ["O", 0.8365, 0.1845, 0.8228], ["O", 0.8384, 0.2648, 0.8919], ["Sm", 0.3549, 0.2779, 0.6848], ["O", 0.9517, 0.0223, 0.6564], ["O", 0.0085, 0.9759, 0.9572], ["Sm", 0.7213, 0.0573, 0.7505]]}, "structure_after_r2scan": {"lattice_angstrom": [[9.567, 5.524, 0.0], [-9.567, 5.524, 0.0], [0.0, 0.0, 45.58]], "sites_fractional": [["Ga", 0.9974, 0.4901, 0.6163], ["Ga", 0.1689, 0.8295, 0.6163], ["Ga", 0.9855, 0.002, 0.6149], ["Ga", 0.176, 0.3312, 0.6118], ["Ga", 0.3354, 0.6691, 0.6081], ["Ga", 0.3218, 0.1513, 0.6152], ["Ga", 0.4983, 0.4958, 0.6171], ["Ga", 0.6479, 0.8163, 0.6141], ["Ga", 0.5042, 0.0032, 0.6136], ["Ga", 0.6641, 0.3373, 0.616], ["Ga", 0.8399, 0.6728, 0.6161], ["Ga", 0.8228, 0.1638, 0.6138], ["N", 0.1628, 0.6607, 0.6013], ["N", 0.3327, 0.9926, 0.6006], ["N", 0.1601, 0.1567, 0.5997], ["N", 0.3389, 0.5041, 0.6001], ["N", 0.4963, 0.8353, 0.5982], ["N", 0.4896, 0.3255, 0.6022], ["N", 0.6663, 0.6596, 0.6014], ["N", 0.8153, 0.9908, 0.6008], ["N", 0.6643, 0.1737, 0.5998], ["N", 0.8367, 0.5028, 0.602], ["N", 0.0052, 0.8405, 0.6022], ["N", 0.0011, 0.3254, 0.601], ["Ga", 0.1644, 0.6661, 0.5581], ["Ga", 0.3333, 0.999, 0.5585], ["Ga", 0.166, 0.1643, 0.5579], ["Ga", 0.335, 0.4998, 0.5574], ["Ga", 0.5011, 0.8353, 0.5566], ["Ga", 0.4986, 0.332, 0.5595], ["Ga", 0.6669, 0.6653, 0.5589], ["Ga", 0.831, 0.9989, 0.5585], ["Ga", 0.6664, 0.1682, 0.558], ["Ga", 0.8335, 0.5004, 0.5593], ["Ga", 0.001, 0.8348, 0.5593], ["Ga", 0.9998, 0.3323, 0.5586], ["N", 0.0, 0.5, 0.5445], ["N", 0.1667, 0.8333, 0.5445], ["N", 0.0, 0.0, 0.5445], ["N", 0.1667, 0.3333, 0.5445], ["N", 0.3333, 0.6667, 0.5445], ["N", 0.3333, 0.1667, 0.5445], ["N", 0.5, 0.5, 0.5445], ["N", 0.6667, 0.8333, 0.5445], ["N", 0.5, 0.0, 0.5445], ["N", 0.6667, 0.3333, 0.5445], ["N", 0.8333, 0.6667, 0.5445], ["N", 0.8333, 0.1667, 0.5445], ["Ga", 0.0, 0.5, 0.5016], ["Ga", 0.1667, 0.8333, 0.5016], ["Ga", 0.0, 0.0, 0.5016], ["Ga", 0.1667, 0.3333, 0.5016], ["Ga", 0.3333, 0.6667, 0.5016], ["Ga", 0.3333, 0.1667, 0.5016], ["Ga", 0.5, 0.5, 0.5016], ["Ga", 0.6667, 0.8333, 0.5016], ["Ga", 0.5, 0.0, 0.5016], ["Ga", 0.6667, 0.3333, 0.5016], ["Ga", 0.8333, 0.6667, 0.5016], ["Ga", 0.8333, 0.1667, 0.5016], ["N", 0.1667, 0.6667, 0.4876], ["N", 0.3333, 1.0, 0.4876], ["N", 0.1667, 0.1667, 0.4876], ["N", 0.3333, 0.5, 0.4876], ["N", 0.5, 0.8333, 0.4876], ["N", 0.5, 0.3333, 0.4876], ["N", 0.6667, 0.6667, 0.4876], ["N", 0.8333, 1.0, 0.4876], ["N", 0.6667, 0.1667, 0.4876], ["N", 0.8333, 0.5, 0.4876], ["N", 0.0, 0.8333, 0.4876], ["N", 1.0, 0.3333, 0.4876], ["Ga", 0.1667, 0.6667, 0.4446], ["Ga", 0.3333, 1.0, 0.4446], ["Ga", 0.1667, 0.1667, 0.4446], ["Ga", 0.3333, 0.5, 0.4446], ["Ga", 0.5, 0.8333, 0.4446], ["Ga", 0.5, 0.3333, 0.4446], ["Ga", 0.6667, 0.6667, 0.4446], ["Ga", 0.8333, 1.0, 0.4446], ["Ga", 0.6667, 0.1667, 0.4446], ["Ga", 0.8333, 0.5, 0.4446], ["Ga", 0.0, 0.8333, 0.4446], ["Ga", 1.0, 0.3333, 0.4446], ["N", 0.0, 0.5, 0.4306], ["N", 0.1667, 0.8333, 0.4306], ["N", 0.0, 0.0, 0.4306], ["N", 0.1667, 0.3333, 0.4306], ["N", 0.3333, 0.6667, 0.4306], ["N", 0.3333, 0.1667, 0.4306], ["N", 0.5, 0.5, 0.4306], ["N", 0.6667, 0.8333, 0.4306], ["N", 0.5, 0.0, 0.4306], ["N", 0.6667, 0.3333, 0.4306], ["N", 0.8333, 0.6667, 0.4306], ["N", 0.8333, 0.1667, 0.4306], ["Ga", 0.0, 0.5, 0.3876], ["Ga", 0.1667, 0.8333, 0.3876], ["Ga", 0.0, 0.0, 0.3876], ["Ga", 0.1667, 0.3333, 0.3876], ["Ga", 0.3333, 0.6667, 0.3876], ["Ga", 0.3333, 0.1667, 0.3876], ["Ga", 0.5, 0.5, 0.3876], ["Ga", 0.6667, 0.8333, 0.3876], ["Ga", 0.5, 0.0, 0.3876], ["Ga", 0.6667, 0.3333, 0.3876], ["Ga", 0.8333, 0.6667, 0.3876], ["Ga", 0.8333, 0.1667, 0.3876], ["N", 0.1667, 0.6667, 0.3736], ["N", 0.3333, 1.0, 0.3736], ["N", 0.1667, 0.1667, 0.3736], ["N", 0.3333, 0.5, 0.3736], ["N", 0.5, 0.8333, 0.3736], ["N", 0.5, 0.3333, 0.3736], ["N", 0.6667, 0.6667, 0.3736], ["N", 0.8333, 1.0, 0.3736], ["N", 0.6667, 0.1667, 0.3736], ["N", 0.8333, 0.5, 0.3736], ["N", 0.0, 0.8333, 0.3736], ["N", 1.0, 0.3333, 0.3736], ["H", 0.3333, 1.0, 0.3512], ["H", 0.1667, 0.1667, 0.3512], ["H", 0.3333, 0.5, 0.3512], ["H", 0.5, 0.8333, 0.3512], ["H", 0.6667, 0.6667, 0.3512], ["H", 0.6667, 0.1667, 0.3512], ["H", 0.8333, 0.5, 0.3512], ["H", 0.0, 0.8333, 0.3512], ["H", 1.0, 0.3333, 0.3512], ["Ga", 0.0072, 0.5062, 0.0011], ["Ga", 0.1712, 0.8348, 0.0035], ["Ga", 0.0074, 0.0035, 0.9978], ["Ga", 0.1618, 0.3308, 0.0009], ["Ga", 0.3365, 0.6662, 0.0023], ["Ga", 0.3364, 0.1723, 0.0006], ["Ga", 0.5033, 0.5036, 0.9995], ["Ga", 0.6681, 0.8389, 0.9996], ["Ga", 0.5002, 0.9997, 0.0079], ["Ga", 0.6676, 0.3377, 0.9984], ["Ga", 0.8367, 0.6711, 0.0083], ["Ga", 0.8369, 0.1683, 0.9968], ["N", 0.1715, 0.6688, 0.0166], ["N", 0.3364, 0.005, 0.0158], ["N", 0.1675, 0.1664, 0.0149], ["N", 0.3342, 0.4981, 0.0145], ["N", 0.5017, 0.8342, 0.0161], ["N", 0.5051, 0.3384, 0.0145], ["N", 0.6695, 0.6721, 0.0146], ["N", 0.839, 0.0038, 0.013], ["N", 0.6691, 0.1692, 0.013], ["N", 0.8366, 0.5027, 0.0143], ["N", 0.0045, 0.8368, 0.0153], ["N", 0.9958, 0.3346, 0.0145], ["Ga", 0.1672, 0.6662, 0.058], ["Ga", 0.333, 0.0016, 0.0583], ["Ga", 0.1663, 0.1665, 0.0568], ["Ga", 0.3329, 0.4987, 0.0568], ["Ga", 0.5001, 0.832, 0.0583], ["Ga", 0.5006, 0.3341, 0.0566], ["Ga", 0.6647, 0.6671, 0.0576], ["Ga", 0.835, 0.0014, 0.0557], ["Ga", 0.6697, 0.1691, 0.0568], ["Ga", 0.8338, 0.4984, 0.0575], ["Ga", 0.0018, 0.8362, 0.058], ["Ga", 0.9993, 0.3328, 0.0566], ["N", 0.0, 0.5, 0.071], ["N", 0.1667, 0.8333, 0.071], ["N", 0.0, 0.0, 0.071], ["N", 0.1667, 0.3333, 0.071], ["N", 0.3333, 0.6667, 0.071], ["N", 0.3333, 0.1667, 0.071], ["N", 0.5, 0.5, 0.071], ["N", 0.6667, 0.8333, 0.071], ["N", 0.5, 0.0, 0.071], ["N", 0.6667, 0.3333, 0.071], ["N", 0.8333, 0.6667, 0.071], ["N", 0.8333, 0.1667, 0.071], ["Ga", 0.0, 0.5, 0.114], ["Ga", 0.1667, 0.8333, 0.114], ["Ga", 0.0, 0.0, 0.114], ["Ga", 0.1667, 0.3333, 0.114], ["Ga", 0.3333, 0.6667, 0.114], ["Ga", 0.3333, 0.1667, 0.114], ["Ga", 0.5, 0.5, 0.114], ["Ga", 0.6667, 0.8333, 0.114], ["Ga", 0.5, 0.0, 0.114], ["Ga", 0.6667, 0.3333, 0.114], ["Ga", 0.8333, 0.6667, 0.114], ["Ga", 0.8333, 0.1667, 0.114], ["N", 0.1667, 0.6667, 0.128], ["N", 0.3333, 1.0, 0.128], ["N", 0.1667, 0.1667, 0.128], ["N", 0.3333, 0.5, 0.128], ["N", 0.5, 0.8333, 0.128], ["N", 0.5, 0.3333, 0.128], ["N", 0.6667, 0.6667, 0.128], ["N", 0.8333, 1.0, 0.128], ["N", 0.6667, 0.1667, 0.128], ["N", 0.8333, 0.5, 0.128], ["N", 0.0, 0.8333, 0.128], ["N", 1.0, 0.3333, 0.128], ["Ga", 0.1667, 0.6667, 0.1709], ["Ga", 0.3333, 1.0, 0.1709], ["Ga", 0.1667, 0.1667, 0.1709], ["Ga", 0.3333, 0.5, 0.1709], ["Ga", 0.5, 0.8333, 0.1709], ["Ga", 0.5, 0.3333, 0.1709], ["Ga", 0.6667, 0.6667, 0.1709], ["Ga", 0.8333, 1.0, 0.1709], ["Ga", 0.6667, 0.1667, 0.1709], ["Ga", 0.8333, 0.5, 0.1709], ["Ga", 0.0, 0.8333, 0.1709], ["Ga", 1.0, 0.3333, 0.1709], ["N", 0.0, 0.5, 0.185], ["N", 0.1667, 0.8333, 0.185], ["N", 0.0, 0.0, 0.185], ["N", 0.1667, 0.3333, 0.185], ["N", 0.3333, 0.6667, 0.185], ["N", 0.3333, 0.1667, 0.185], ["N", 0.5, 0.5, 0.185], ["N", 0.6667, 0.8333, 0.185], ["N", 0.5, 0.0, 0.185], ["N", 0.6667, 0.3333, 0.185], ["N", 0.8333, 0.6667, 0.185], ["N", 0.8333, 0.1667, 0.185], ["Ga", 0.0, 0.5, 0.2279], ["Ga", 0.1667, 0.8333, 0.2279], ["Ga", 0.0, 0.0, 0.2279], ["Ga", 0.1667, 0.3333, 0.2279], ["Ga", 0.3333, 0.6667, 0.2279], ["Ga", 0.3333, 0.1667, 0.2279], ["Ga", 0.5, 0.5, 0.2279], ["Ga", 0.6667, 0.8333, 0.2279], ["Ga", 0.5, 0.0, 0.2279], ["Ga", 0.6667, 0.3333, 0.2279], ["Ga", 0.8333, 0.6667, 0.2279], ["Ga", 0.8333, 0.1667, 0.2279], ["N", 0.1667, 0.6667, 0.242], ["N", 0.3333, 1.0, 0.242], ["N", 0.1667, 0.1667, 0.242], ["N", 0.3333, 0.5, 0.242], ["N", 0.5, 0.8333, 0.242], ["N", 0.5, 0.3333, 0.242], ["N", 0.6667, 0.6667, 0.242], ["N", 0.8333, 1.0, 0.242], ["N", 0.6667, 0.1667, 0.242], ["N", 0.8333, 0.5, 0.242], ["N", 0.0, 0.8333, 0.242], ["N", 1.0, 0.3333, 0.242], ["H", 0.3333, 1.0, 0.2643], ["H", 0.1667, 0.1667, 0.2643], ["H", 0.3333, 0.5, 0.2643], ["H", 0.5, 0.8333, 0.2643], ["H", 0.6667, 0.6667, 0.2643], ["H", 0.6667, 0.1667, 0.2643], ["H", 0.8333, 0.5, 0.2643], ["H", 0.0, 0.8333, 0.2643], ["H", 1.0, 0.3333, 0.2643], ["O", 0.5496, 0.989, 0.8392], ["Sm", 0.4069, 0.9012, 0.8792], ["Sm", 0.0068, 0.1819, 0.8107], ["Sm", 0.495, 0.6912, 0.927], ["Sm", 0.4, 0.0448, 0.8077], ["Al", 0.3173, 0.4827, 0.7861], ["O", 0.642, 0.8476, 0.9613], ["Sm", 0.0701, 0.9899, 0.7525], ["O", 0.1956, 0.8341, 0.9645], ["O", 0.5575, 0.3052, 0.8223], ["O", 0.3374, 0.5849, 0.8172], ["Sm", 0.4217, 0.6043, 0.6902], ["Sm", 0.6508, 0.1741, 0.9262], ["O", 0.4299, 0.065, 0.9106], ["O", 0.1005, 0.6043, 0.8579], ["O", 0.378, 0.5888, 0.7544], ["O", 0.3222, 0.0441, 0.8525], ["O", 0.6768, 0.4633, 0.7641], ["O", 0.1753, 0.8078, 0.6567], ["O", 0.8289, 0.1667, 0.9567], ["Sm", 0.3878, 0.9734, 0.6849], ["O", 0.132, 0.3083, 0.9622], ["O", 0.865, 0.7717, 0.7634], ["O", 0.667, 0.3676, 0.6553], ["O", 0.5373, 0.0063, 0.6527], ["O", 0.5001, 0.4931, 0.6573], ["O", 0.0166, 0.4652, 0.6549], ["O", 0.9278, 0.0359, 0.8878], ["O", 0.2256, 0.4633, 0.9116], ["O", 0.655, 0.344, 0.8953], ["Sm", 0.061, 0.9222, 0.6762], ["O", 0.5874, 0.004, 0.7122], ["O", 0.0612, 0.8077, 0.717], ["Al", 0.1974, 0.691, 0.9492], ["O", 0.0887, 0.8512, 0.8893], ["O", 0.8075, 0.1726, 0.6535], ["Al", 0.0796, 0.6895, 0.89], ["O", 0.4011, 0.3857, 0.7851], ["O", 0.1624, 0.2576, 0.8455], ["O", 0.3238, 0.8168, 0.7972], ["O", 0.6883, 0.3553, 0.9592], ["O", 0.6217, 0.9664, 0.9045], ["O", 0.5808, 0.143, 0.773], ["Sm", 0.7017, 0.5614, 0.6833], ["Sm", 0.618, 0.6447, 0.754], ["Sm", 0.3717, 0.7859, 0.7496], ["O", 0.518, 0.5222, 0.9601], ["O", 0.8533, 0.3311, 0.7551], ["Sm", 0.915, 0.601, 0.7496], ["O", 0.1267, 0.6098, 0.7519], ["O", 0.1763, 0.4549, 0.7004], ["O", 0.2494, 0.1782, 0.9006], ["O", 0.036, 0.9827, 0.8124], ["O", 0.0434, 0.5412, 0.9619], ["O", 0.3352, 0.7535, 0.7001], ["Sm", 0.4755, 0.2698, 0.75], ["O", 0.1501, 0.1202, 0.7076], ["O", 0.1343, 0.3937, 0.7886], ["Sm", 0.0109, 0.3701, 0.9299], ["O", 0.9243, 0.5768, 0.8009], ["Sm", 0.1041, 0.0352, 0.8623], ["Sm", 0.836, 0.9653, 0.9316], ["O", 0.5621, 0.7649, 0.6507], ["Sm", 0.0976, 0.623, 0.6908], ["Sm", 0.1389, 0.6065, 0.8068], ["Sm", 0.6467, 0.6661, 0.8682], ["Sm", 0.7037, 0.9488, 0.6783], ["Sm", 0.0554, 0.356, 0.7422], ["O", 0.7497, 0.8721, 0.8384], ["O", 0.3377, 0.1727, 0.9615], ["Sm", 0.2801, 0.4777, 0.8639], ["O", 0.8028, 0.6075, 0.8549], ["O", 0.8509, 0.4958, 0.7044], ["Sm", 0.4496, 0.2631, 0.8732], ["O", 0.4592, 0.7112, 0.8738], ["O", 0.3376, 0.6772, 0.9625], ["Sm", 0.3186, 0.3423, 0.9356], ["O", 0.4929, 0.1973, 0.7042], ["O", 0.2882, 0.089, 0.6544], ["O", 0.8665, 0.7178, 0.6554], ["O", 0.7226, 0.7368, 0.9153], ["Sm", 0.8486, 0.4318, 0.8649], ["O", 0.9342, 0.5513, 0.9076], ["O", 0.9647, 0.1232, 0.7626], ["Sm", 0.7065, 0.5228, 0.9266], ["Sm", 0.864, 0.7541, 0.8135], ["Sm", 0.7657, 0.0648, 0.8645], ["Sm", 0.75, 0.3384, 0.7962], ["Sm", 0.7237, 0.263, 0.6902], ["O", 0.2884, 0.0687, 0.7672], ["Sm", 0.2107, 0.9901, 0.93], ["O", 0.5004, 0.4822, 0.9039], ["O", 0.4893, 0.4545, 0.717], ["O", 0.6554, 0.7421, 0.7065], ["Sm", 0.0271, 0.263, 0.6719], ["O", 0.2305, 0.7365, 0.9123], ["O", 0.227, 0.3255, 0.6495], ["Al", 0.5239, 0.4438, 0.8141], ["O", 0.596, 0.8517, 0.7689], ["O", 0.8754, 0.1803, 0.7097], ["O", 0.6232, 0.6278, 0.8066], ["O", 0.4637, 0.4545, 0.8487], ["Sm", 0.535, 0.7992, 0.8166], ["O", 0.8562, 0.2576, 0.8293], ["O", 0.8431, 0.2575, 0.8955], ["Sm", 0.3508, 0.277, 0.683], ["O", 0.9485, 0.0219, 0.6545], ["O", 0.0102, 0.9719, 0.9588], ["Sm", 0.732, 0.0776, 0.7512]]}, "definitions": "The barrier for holes is the channel's valence edge less the insulator's, and that for electrons is the insulator's conduction edge less the channel's. By our own rule, the glass's valence edge passes over one filled level for every 20 anions, which in oxides usually puts it 0.2 to 0.7 eV under the highest, and with nitrogen can put it further. Its conduction edge passes over up to as many empty levels that are spread over fewer than ten atoms.", "run_times": ["r²SCAN and HSE06 on the channel's crystal in our DFT code (4 atoms): 11 s on 16 vCPUs (Intel Xeon).", "melt, quench and vibrations of the glass with PET-MAD, 6 runs (100 atoms): 1,375 to 1,920 s each on 4 vCPUs (AMD EPYC).", "r²SCAN relaxation of the glass in our DFT code, 6 runs (100 atoms): 152 to 867 s each on 16 vCPUs (AMD EPYC).", "levels of the glass in our DFT code, once with HSE06 and twice with dielectric-dependent PBE0, 6 runs (100 atoms): 236 to 836 s each on 16 vCPUs (AMD EPYC, Intel Xeon).", "melt and quench of the insulator on the channel with PET-MAD, 10 runs (277 atoms): 708 to 2,020 s each on 16 vCPUs (AMD EPYC, Intel Xeon).", "r²SCAN relaxation of the stack in our DFT code, 10 runs (367 atoms): 465 to 1,003 s each on 16 vCPUs (AMD EPYC, Intel Xeon)."]}